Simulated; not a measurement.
{"capacitor": "A film of wurtzite Ga₀.₆₇Sc₀.₃₃N (0001), 8 cation planes thick, at the polar bulk's lattice, between CoAl(110) electrodes", "model": "It's a periodic stack at 0 K, which starts as one domain with abrupt, coherent interfaces, though the search may move their outermost anions. One slab of the electrode joins the film's top to the next image's bottom, which shorts the capacitor. The cell's area is 85.2 Å², each plane has 9 of the film's cations, and the electrodes are strained onto it. The alloy is one ordered arrangement, with the same composition in every layer, and its rarer cations in zigzag chains of neighbours across the film, so its gap can differ from a random alloy's. Unless a change is named, the film starts stoichiometric, in whole bilayers. Polarisation is counted from the flat, layered form's, so it points to the metal-polar face.", "method": "Plane-wave PAW DFT in VASP 6.6.1 at 520 eV, with 2 irreducible k-points, Gaussian smearing of 0.15 eV and no spin. For each face the learned potential PET-MAD proposed structures, from a basin-hopping search of the registry and the outermost atoms' places, at one orientation of the electrode. Where it found several low ones, they were ranked by three DFT steps each, in a film of 6 cation planes whose middle was held as in the bulk. The whole stack's atoms and its third cell vector were then relaxed in r²SCAN+rVV10, with PET-MAD proposing the steps. Every other method is a single point on that structure. A barrier is the distance from the Fermi level to the film's band edge, extrapolated to its outermost cations along the straight line of the electrostatic potential at its middle's atoms, whose slope is the field. In a polar (001) fluorite that line is fitted with a tail from each face, which falls to 31% a plane, so its field is the one that the middle would have without the faces' distortions. r²SCAN+rVV10's edges are those of a crystal that repeats the film's middle, on a Γ-centred mesh and without spin–orbit coupling. Each other method's edges are those, moved by its difference from r²SCAN+rVV10 in the bulk. r²SCAN+rVV10, PBEsol, LDA and RPBE, whose gaps are too small, are each self-consistent in the whole stack. The values with HSE06's edges keep r²SCAN+rVV10's potential and Fermi level in the stack. The polarisation is the Berry phase of the crystal that repeats the middle, and the displacement field adds the electrons' response to the film's field, by PBEsol's optical permittivity. A layer's offset is null where it lacks a fifth or more of the bulk's anions. A contact is a pair within 1.2 times the sum of its covalent radii, and isn't a bond where anions lie between two metals.", "known_errors": "These ideal interfaces miss our marks against measured ones, which are rough, oxidised and full of defects. Our 52 barriers with HSE06's edges are a mean of 0.6 eV (28%) off, counting three that we couldn't calculate as wholly wrong, and their changes between electrodes 0.47 eV (94%), with 71% of signs right. In GaN the Fermi level always came out too near the valence band, by up to 1.2 eV. In our own tests, HSE06 in the whole stack differed from its edges alone by a mean of 0.15 eV, and by up to 0.7 (25%). An electrode twice as thick moved two stacks' barriers by up to 0.07 eV (3%), and Quantum ESPRESSO matched VASP's PBEsol barriers to a mean of 0.01 eV (under 1%). The barriers' changes on switching also miss our mark. Eight are a mean of 0.7 eV (130%) from measured ones, which is worse than guessing no change. SrRuO₃'s screening length on BaTiO₃ is 2.1 and 3.4 times two measured ones. An electrode twice as thick moved two stacks' changes by 0.05 eV (14 and 10%). Faces of nearly the same energy can have very different barriers, and the search can miss a lower one. Between HfO₂, Hf₀.₅Zr₀.₅O₂ and ZrO₂ on one electrode, beyond the usual shift between those films, 30% of the barriers differed by over 0.25 eV (14% of their mean), and the worst by 2.5 eV, which can reverse the change on switching. So such a difference may come from the face that was found, and not from the film or electrode.", "numerical_checks": "The relaxation took 4 DFT points, and left a largest force of 0.026 eV/Å. A single point with spin, repeated with a tighter tolerance as it hadn't settled, ended with moments of up to 1.03 µB, on Co, and an energy 0.601 eV a cell lower. A finer k-mesh moves PBEsol's barriers by up to 0.024 eV (0.8% of its gap), and the voltage across the film from 0.687 to 0.652 V (by 5%). Spin moves r²SCAN+rVV10's barriers by up to 0.047 eV (1.4% of its gap), and the voltage across the film from 0.804 to 0.749 V (by 7%).", "doubts": ["The electrode is strained by up to 6.6%."], "the_film's_bulk": {"lattice": "stress-free", "atoms_in_its_cell": 12, "that_cell's_r²SCAN+rVV10_edges_A": [5.725, 5.725, 5.174], "angles_deg": [90.0, 90.0, 120.0], "gaps_eV": {"r²SCAN+rVV10": 3.49, "PBEsol": 3.05, "LDA": 3.09, "RPBE": 3.19, "HSE06": 4.32}, "the_polar_phase's_r²SCAN+rVV10_polarisation_across_the_film_uC_per_cm2": 114.9, "its_PBEsol_optical_permittivity": 6.32}, "the_electrodes": {"crystal": "CsCl-type CoAl", "face": "CoAl(110)", "r²SCAN+rVV10_bulk_a_b_c_A": [2.817, 2.817, 2.817], "principal_strains_to_fit_the_film_percent": [1.6, -6.6], "atomic_planes": 5, "atoms_in_its_first_plane": {"Al": 8, "Co": 8}}, "on_switching": {"about": "The downward state is the upward one inverted. Each polarity has its own lowest interfaces, so these include any change in their bonding or registry, which a real electrode may not follow. The effective screening length is ε₀ times the barrier's change over the displacement field's, and is negative where that bonding outweighs the imperfect screening.", "either_electrode": {"electron_barrier_with_the_polarisation_pointing_away_less_towards_it_eV": {"r²SCAN+rVV10": -0.8, "PBEsol": -0.69, "LDA": -0.67, "RPBE": -0.72, "the_methods_agree_in_sign": "yes", "PBEsol_on_a_finer_k-mesh": -0.65, "r²SCAN+rVV10_with_spin": -0.75}, "r²SCAN+rVV10_effective_screening_length_A": -0.029}}, "polarised_upwards": {"outcome": "It stays polar, with 103% of the bulk's polarisation across its middle.", "between_the_outermost_cation_planes_A": 18.22, "barriers_at_the_bottom_and_top_eV": {"HSE06's edges on r²SCAN+rVV10's line-up": {"for_electrons": [1.52, 2.32], "for_holes": [2.81, 2.01]}, "r²SCAN+rVV10": {"for_electrons": [1.19, 1.99], "for_holes": [2.3, 1.5]}, "PBEsol": {"for_electrons": [0.99, 1.68], "for_holes": [2.07, 1.38]}, "LDA": {"for_electrons": [1.04, 1.71], "for_holes": [2.06, 1.39]}, "RPBE": {"for_electrons": [1.07, 1.79], "for_holes": [2.12, 1.4]}, "PBEsol_on_a_finer_k-mesh": {"for_electrons": [1.01, 1.66], "for_holes": [2.04, 1.39]}, "r²SCAN+rVV10_with_spin": {"for_electrons": [1.24, 1.98], "for_holes": [2.26, 1.51]}}, "upward_field_in_the_film_MV_per_cm": {"r²SCAN+rVV10": 4.4, "PBEsol": 3.8, "LDA": 3.7, "RPBE": 3.9}, "r²SCAN+rVV10_in_the_middle": {"upward_polarisation_of_its_structure_at_no_field_uC_per_cm2": 118.3, "upward_displacement_field_uC_per_cm2": 120.8, "strain_across_the_film_percent": 0.4}, "r²SCAN+rVV10_cation_planes_from_the_bottom": {"height_A": [0.0, 2.61, 5.21, 7.8, 10.4, 13.0, 15.58, 18.22], "cations'_offset_above_their_layer's_anions_A": [0.65, 0.6, 0.6, 0.6, 0.6, 0.6, 0.59, 0.65], "that_offset_in_the_bulk_A": [0.58, 0.58, 0.58, 0.58, 0.58, 0.58, 0.58, 0.58], "states_at_the_Fermi_level_per_eV_and_cation": [0.039, 0.0038, 0.00053, 0.0001, 0.00019, 0.0014, 0.011, 0.054], "cations'_mean_Bader_charge_e": [1.64, 1.69, 1.69, 1.7, 1.7, 1.69, 1.69, 1.41]}, "r²SCAN+rVV10_interfaces": {"bottom": {"outermost_cations_to_the_electrode's_first_plane_A": 2.53, "that_plane's_buckling_A": 0.25, "outermost_non-metals'_heights_beyond_those_cations_A": {"N": [0.4, 0.4, 0.52, 0.53, 0.76, 0.76, 0.78, 0.78, 0.94]}, "contacts_from_the_film_to_the_electrode": [{"pair": "N–Co", "per_nm2": 9.4, "shortest_and_mean_A": [1.99, 2.11]}, {"pair": "N–Al", "per_nm2": 7.0, "shortest_and_mean_A": [2.06, 2.11]}, {"pair": "Sc–Co", "per_nm2": 7.0, "shortest_and_mean_A": [2.62, 3.01]}, {"pair": "Ga–Co", "per_nm2": 4.7, "shortest_and_mean_A": [2.65, 2.74]}, {"pair": "Sc–Al", "per_nm2": 7.0, "shortest_and_mean_A": [2.72, 3.07]}, {"pair": "Ga–Al", "per_nm2": 4.7, "shortest_and_mean_A": [2.76, 2.76]}], "Bader_charge_of_the_electrode's_nearer_half_e_per_nm2": 4.92, "outermost_non-metals'_mean_Bader_charges_e": {"N": -1.69}, "search": "PET-MAD relaxed 192 structures, and DFT tried 3. In J/m² over the chosen one they had 0.00, 0.00, 0.21 in r²SCAN+rVV10, roughly, and 0.00, 0.04, 0.29 on PET-MAD."}, "top": {"outermost_cations_to_the_electrode's_first_plane_A": 2.48, "that_plane's_buckling_A": 0.22, "outermost_non-metals'_heights_beyond_those_cations_A": {"N": [-0.7, -0.67, -0.67, -0.67, -0.66, -0.63, -0.62, -0.62, -0.62]}, "contacts_from_the_film_to_the_electrode": [{"pair": "Ga–Co", "per_nm2": 7.0, "shortest_and_mean_A": [2.45, 2.64]}, {"pair": "Sc–Co", "per_nm2": 3.5, "shortest_and_mean_A": [2.61, 2.82]}, {"pair": "Ga–Al", "per_nm2": 4.7, "shortest_and_mean_A": [2.87, 2.88]}, {"pair": "Sc–Al", "per_nm2": 9.4, "shortest_and_mean_A": [3.06, 3.21]}], "Bader_charge_of_the_electrode's_nearer_half_e_per_nm2": -1.75, "outermost_non-metals'_mean_Bader_charges_e": {"N": -1.65}, "search": "PET-MAD relaxed 192 structures, and DFT tried 4. In J/m² over the chosen one they had 0.00, 0.18, 0.17, 0.15 in r²SCAN+rVV10, roughly, and 0.00, 0.10, 0.12, 0.12 on PET-MAD."}}, "r²SCAN+rVV10_structure": {"formula": "Sc24N72Ga48Al40Co40", "cell_A": [[5.725, 0.0, 0.0], [-2.862, 14.874, 0.0], [-0.298, 0.605, 31.286]], "only_these_atoms_are_printed": "those from 0.7 Å inside the outermost cations' planes to 3.7 Å outside", "atoms_x_y_z_A": "Al 0.72 0.00 -2.72; Al 3.60 3.69 -2.63; Al 0.73 11.19 -2.63; Co -0.66 9.26 -2.59; Co 2.20 5.62 -2.59; Al 3.59 0.00 -2.51; Co 5.01 1.84 -2.50; Co 2.15 13.05 -2.50; Co 2.13 1.83 -2.49; Co -0.74 13.05 -2.48; Al 0.85 3.72 -2.47; Al 0.85 7.45 -2.47; Al 3.71 7.43 -2.47; Co 2.18 9.42 -2.47; Co -0.68 5.46 -2.47; Al -2.01 11.16 -2.46; N -0.68 14.87 -0.94; N -1.07 8.14 -0.78; N 1.80 6.74 -0.78; N 1.85 3.09 -0.76; N -1.02 11.79 -0.76; N 4.78 1.73 -0.53; N 1.91 13.14 -0.52; N -0.83 4.92 -0.40; N 2.03 9.95 -0.40; Sc 2.81 4.95 -0.13; Sc -0.05 9.92 -0.13; Sc -2.77 14.87 -0.08; Ga 2.95 1.67 0.02; Ga -0.02 6.62 0.02; Ga 2.84 8.26 0.03; Ga 0.09 13.21 0.03; Ga 0.02 3.24 0.12; Ga 2.88 11.63 0.12; N -0.09 9.92 17.52; N 0.09 13.08 17.54; N 0.09 3.25 17.55; N 2.95 1.70 17.55; N 0.09 6.75 17.56; N 5.63 0.05 17.59; N 2.77 4.90 17.60; N 2.91 8.15 17.60; N 2.91 11.68 17.60; Sc -0.93 14.83 18.07; Sc -0.93 5.00 18.07; Ga -0.95 11.54 18.17; Ga -0.95 8.30 18.18; Sc 1.90 9.91 18.22; Ga 1.92 3.22 18.29; Ga 4.79 1.73 18.29; Ga 1.92 13.28 18.33; Ga 1.93 6.55 18.34; Al 3.28 11.77 20.61; Al 3.28 8.04 20.62; Co -0.97 9.90 20.63; Al 0.41 0.61 20.64; Al 3.27 4.32 20.65; Al 0.48 11.77 20.66; Al 0.48 8.04 20.68; Al 3.36 0.62 20.69; Al 0.50 4.32 20.70; Co 1.88 2.45 20.70; Co 4.74 2.49 20.70; Co -0.98 13.65 20.74; Co -0.98 6.16 20.76; Co 1.88 13.61 20.76; Co 1.88 6.20 20.77; Co 1.88 9.90 20.82"}}, "run_times": ["r²SCAN+rVV10 relaxation of the film's bulk crystal in VASP (12 atoms): 2,626 s on 32 vCPUs (AMD EPYC).", "r²SCAN+rVV10, PBEsol, LDA, RPBE, TASK band edges of the film's bulk crystal in VASP (12 atoms): 239 s on 32 vCPUs (AMD EPYC).", "HSE06 band edges of the film's bulk crystal in VASP (12 atoms): 3,749 s on 32 vCPUs (AMD EPYC).", "r²SCAN+rVV10 Berry phases and PBEsol optical permittivity of the film's bulk crystal in VASP (12 atoms): 886 s on 32 vCPUs (AMD EPYC).", "r²SCAN+rVV10 relaxation of an electrode's bulk crystal in VASP (2 atoms): 168 s on 16 vCPUs (AMD EPYC).", "search for an interface's structure with the learned potential PET-MAD, 2 runs (152 atoms): 439 to 727 s each on 32 vCPUs (AMD EPYC).", "first relaxation of a capacitor with the learned potential PET-MAD, 7 runs (188 to 224 atoms): 15 to 23 s each on 8 vCPUs (AMD EPYC, Intel Xeon).", "r²SCAN+rVV10 relaxation of a capacitor in VASP, with steps from PET-MAD, 7 runs (188 to 224 atoms): 3,698 to 7,275 s each on 32 vCPUs (AMD EPYC, Intel Xeon).", "r²SCAN+rVV10 single point of a capacitor in VASP, with Bader charges by critic2 (224 atoms): 3,149 s on 32 vCPUs (AMD EPYC).", "PBEsol, LDA, RPBE single points of a capacitor in VASP (224 atoms): 2,351 s on 32 vCPUs (AMD EPYC).", "PBEsol single point of a capacitor in VASP (224 atoms): 3,468 s on 32 vCPUs (AMD EPYC).", "r²SCAN+rVV10 single point of a capacitor with spin in VASP (224 atoms): 5,804 s on 32 vCPUs (Intel Xeon).", "tighter r²SCAN+rVV10 single point of a capacitor with spin in VASP (224 atoms): 26,001 s on 32 vCPUs (AMD EPYC).", "r²SCAN+rVV10 band edges and Berry phase of a crystal that repeats the film's middle in VASP (12 atoms): 113 s on 32 vCPUs (AMD EPYC)."]}